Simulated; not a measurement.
{"formula": "BaIrAl2", "space_group": "R-3m", "property": "Bader charges", "method": {"name": "r²SCAN, with Bader's analysis of the density", "program": "our DFT code", "known_error": "In our tests on over 100 crystals, our DFT code's and VASP's mean charges of an element differed by 0.01 e in the median, and by about 0.3 e at most, in perchlorates, where our DFT code's match a calculation with all the electrons."}, "notes": ["A Bader charge is not an oxidation state: in a salt it's usually smaller, and in an alloy it also counts how the atoms share the space.", "Our own script averages the atoms' charges, and gives any maximum of the density on a bond between two like atoms of a non-metal or metalloid to those atoms.", "Electrons between the atoms, as in an electride, count as an atom's unless the density has a maximum there.", "The values leave out spin–orbit coupling."], "values": {"mean_charges_e": {"Ba": 1.21, "Ir": -4.22, "Al": 1.5}, "mean_basin_volumes_Å3": {"Ba": 30.4, "Ir": 44.6, "Al": 11.5}}, "structure": {"cell": {"a": 4.322, "c": 18.17}, "sites": [["Ba", "3a", 0, 0, 0], ["Ir", "3b", 0, 0, 0.5], ["Al", "6c", 0, 0, 0.1914]], "relaxed_in": "r²SCAN", "starting_structure": "a calculated one from the Alexandria database"}, "ground_state": {"method": "r²SCAN", "program": "our DFT code", "energy_above_hull_meV_per_atom": 38, "magnetic_order": "none"}, "notes_on_the_results": {"notes": ["The remaining notes are on the crystal's structure and ground state.", "The crystal lies 38 meV per atom above another structure of this formula, one built by analogy with a form of BaIrIn₂, in space group Cmcm."]}, "run_times": {"this_property": ["Our DFT code, r²SCAN single point with Bader charges (4 atoms, 2,560 k-points): 16 s on 4 vCPUs (AMD EPYC)."]}}